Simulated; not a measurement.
{"formula": "Y6RhIr5", "space_group": "Cmmm", "property": "Mössbauer parameters", "of": {"nucleus": "193Ir"}, "method": {"name": "r²SCAN", "program": "dft", "known_error": "These runs use the DFT code's usual PAW data, as the ground state did."}, "notes": ["The hyperfine field rests on the calculated magnetic order, leaves out its orbital and dipolar parts, which can be as large, and isn't given as a value. It has hardly been tested at this nucleus, and may be several times off.", "Spin–orbit coupling is left out, which can move the gradients at and beside Ir. In our tests it moved some heavy elements' by next to nothing, and Bi's in Bi₂Se₃ by over half.", "The gradients are those of the magnetic state, whose order, uneven filling of the orbitals or slight distortion can give a site a gradient or an asymmetry that the structure's symmetry forbids.", "Where the asymmetry is near 1, the signs and Vzz's axis say little."], "caution": "Some of these results are doubtful; see the notes after them.", "values": {"sites": {"Ir1": {"isomer_shift_mm_per_s": 1.51, "quadrupole_splitting_mm_per_s": 0.24, "Vzz_1e21_V_per_m2": 1.38, "asymmetry": 0.99, "contact_hyperfine_field_T": null}, "Ir2": {"isomer_shift_mm_per_s": 1.5, "quadrupole_splitting_mm_per_s": -0.48, "Vzz_1e21_V_per_m2": -2.95, "asymmetry": 0.56, "Vzz_axis": "at 57° to its shortest bond (to Y)", "contact_hyperfine_field_T": null}, "Ir3": {"isomer_shift_mm_per_s": 1.34, "quadrupole_splitting_mm_per_s": -0.36, "Vzz_1e21_V_per_m2": -2.3, "asymmetry": 0.41, "Vzz_axis": "at 54° to its shortest bond (to Y)", "contact_hyperfine_field_T": null}}, "mean_isomer_shift_mm_per_s": 1.44}, "structure": {"cell": {"a": 4.818, "b": 14.461, "c": 6.87}, "sites": [["Y", "4k", 0, 0, 0.2505], ["Y", "8n", 0, 0.3331, 0.2499], ["Rh", "2b", 0.5, 0, 0], ["Ir", "2c", 0.5, 0, 0.5], ["Ir", "4i", 0, 0.1659, 0], ["Ir", "4j", 0, 0.1669, 0.5]], "relaxed_in": "r²SCAN", "starting_structure": "a calculated one from the Alexandria database"}, "ground_state": {"method": "r²SCAN", "program": "dft", "energy_above_hull_meV_per_atom": 1, "magnetic_order": "antiferromagnetic", "kind_of_order_is_decided_in_this_method": false}, "notes_on_the_results": {"notes": ["The parameters are for atoms at rest. Velocities are for the γ ray of 73 keV. The splitting has the sign of eQVzz, for the ground level's tabulated quadrupole moment Q of +751 mb (Stone, IAEA, INDC(NDS)-0833, 2021). A site's number counts its element's sites in the structure's order.", "At Ir1, a coarser mesh of k-points changes the quadrupole splitting by 0.02 mm/s.", "At Ir1 the asymmetry is so near 1 that the quadrupole splitting and Vzz have no sign.", "At Ir1 the calculation gives a contact hyperfine field of size 43.6 T.", "At Ir2, a coarser mesh of k-points changes the quadrupole splitting by 0.04 mm/s.", "At Ir2 the calculation gives a contact hyperfine field of size 55.7 T.", "At Ir3 the calculation gives a contact hyperfine field of size 56.0 T.", "By Löwdin's projections in the DFT code, Ir1's d orbitals hold 8.14 electrons, and dxy + dx²−y² − (dxz + dyz)/2 − dz² is +0.02, with z along the axis of Vzz; Ir2's d orbitals hold 8.15 electrons, and dxy + dx²−y² − (dxz + dyz)/2 − dz² is 0.00, with z along the axis of Vzz; Ir3's d orbitals hold 8.13 electrons, and dxy + dx²−y² − (dxz + dyz)/2 − dz² is +0.01, with z along the axis of Vzz. These counts move charge from anions to cations, so they compare only between sites with like neighbours, and to about 0.03 electron. A positive imbalance makes Vzz more positive, but uneven p orbitals, which aren't counted, often outweigh it.", "The isomer shift is against Ir metal, from the density at the nucleus by a straight line that is fitted to the measured shifts of 7 sites. So few sites make the known error itself unsure, and five of them are complex ions, which we calculated in salts of our own choice.", "The remaining notes are on the crystal's structure and ground state.", "The magnetic order is undecided, since the lowest states are too close to rank with confidence. DFT often gives a metal weak moments that the real one lacks, so this one's may not be real.", "In its magnetic order, a distortion strains the crystal by up to 0.5%, which is averaged out in the structure that is given."]}, "run_times": {"this_property": ["r²SCAN single point with electric field gradients (24 atoms, 420 k-points, spin-polarised): 8.6 min on 16 vCPUs (Intel Xeon).", "r²SCAN single point with electric field gradients on a coarser k-mesh as a check (24 atoms, 180 k-points, spin-polarised): 4.9 min on 16 vCPUs (Intel Xeon).", "r²SCAN single point (24 atoms, 210 k-points, spin-polarised): 2.4 min on 16 vCPUs (AMD EPYC).", "Together these used 4.2 vCPU-hours."]}}